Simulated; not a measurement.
{"title": "Co-reactant's ligand exchange, on α-cristobalite SiO₂(101) with 4.9 single silanols per nm²: first BH₃ monomer binds at O–H and loses H as H₂; and in this step H₂O replaces the grafted group's H with OH, releasing H₂", "sort": "co-reactant's ligand exchange", "process": "Steps of this sort occur in a co-reactant's half-cycle of atomic layer deposition. These molecules and this surface are one of many combinations that were calculated for comparison, and need not be a working process.", "equation": "O–BH₂* + H₂O → O–BH(OH)* + H₂", "notation": "A star marks what is bound to the surface. The atoms before a grafted atom count the surface's hydrogens that its ligands have taken, and it may be bonded to more.", "surface": "α-cristobalite SiO₂(101) with 4.9 single silanols per nm², carrying the product of O–H* + BH₃ → O–BH₂* + H₂. Its B atom is bonded to one O of the face's own", "molecules": ["BH₃, borane", "H₂O, water", "H₂, hydrogen"], "series": [{"series": "on α-cristobalite SiO₂(101) with 4.9 single silanols per nm²: first BL₃ binds at O–H and loses L as HL; and in this step H₂O replaces the grafted group's L with OH, releasing HL", "what_changes": "the ligand L", "here": "H"}, {"series": "on α-cristobalite SiO₂(101) with 4.9 single silanols per nm²: first BH₃ monomer binds at O–H and loses H as H₂; and in this step HY replaces the grafted group's H with Y, releasing H₂", "what_changes": "the molecule HY", "here": "H₂O"}, {"series": "on α-cristobalite SiO₂(101) with 4.9 single silanols per nm²: first BH₃ monomer binds at O–H and loses H as H₂; and in this step H₂O replaces the grafted group's H with OH, releasing H₂, with or without a helper, whose own adsorption counts in energies from the gas", "what_changes": "the helping molecule", "here": "none"}], "method": {"slab": "The slab was cut from the bulk crystal, with two sheets of tetrahedra. Its lowest layers are held at the bulk's places, and their cut bonds are capped with H. Its top was annealed with the learned potential PET-MAD-S 1.6, and r²SCAN+rVV10 then chose among several forms. The cell has r²SCAN+rVV10's own lattice constants. For this record DFT relaxed all but the 40 held atoms of the slab's 114 (BSi₃₂H₁₇O₆₄), in a periodic cell of 12.86 by 12.86 Å at 99° (1.63 nm²) that is 25 Å high. Any DFT that went into making the slab beforehand, as for its lattice constants, was done in our DFT code, another plane-wave PAW code.", "dft": "Plane-wave PAW DFT in VASP 6.6.1, with a cutoff of 500 eV, the Γ point alone, Gaussian smearing of 0.01 eV and a dipole correction. Each gas is one molecule in a box, at the same cutoff. The PAW datasets are VASP's B_GW, H_GW, O_GW_new and Si, whose projectors are applied in real space on slabs. Structures were converged on r²SCAN+rVV10's own forces, to 0.03 eV/Å unless a doubt says otherwise, by our optimiser, in which a learned potential only chooses the next point. Each energy is then a single point from a fresh start, with its total moment held at a whole number. Where a closed shell on a slab had orbitals that polarise easily, or a narrow gap, a start with opposed moments was tried too, and a triplet if that won, if the gap was narrow or, in r²SCAN+rVV10, if one atom had filled and empty levels close together. A molecule with a small gap was tried at other total moments. Other methods began from r²SCAN+rVV10's moments, and on a slab kept an open shell's total. The lowest state is given, and that search can miss a lower one. The values in HSE06-D3(BJ), rev-vdW-DF2 and RPBE are such single points on r²SCAN+rVV10's structures, and not those methods' own minima or saddles. RPBE has no dispersion term, so can put a state that dispersion binds, as it does a large adsorbed molecule, far too high. Short launches in RPBE start each run, seed its spins, and print the charges of r²SCAN+rVV10's orbitals, which they then hold still. Their energies and forces, of which VASP can warn, aren't used.", "search": "Paths were searched with the potential PET-MAD (PET-MAD-S 1.6, learned from r²SCAN without spin), with D3(BJ) added. From 6 choices of reacting atoms it relaxed 200 poses with the bonds half made, tried to climb from 32 of them to saddles, and drove the bonds from 20 other starts, and found 44 paths, repeats included. The choices were of these sorts: at the grafted B, with the molecule's hydrogen going straight to the H; at the grafted B, with the molecule's proton passed on by an OH bonded to one Si. A second learned potential made 178 further searches for saddles and relaxed 200 poses of the adsorbed gas. 7 of the lowest paths were then tried in DFT. The record gives one that runs downhill from the gas if there is one, and otherwise the lowest, preferring those without side reactions. Each saddle has a negative curvature in DFT, and was followed down on both sides. A lower path, or another reaction altogether, may exist. Any barrier between the gas and the path's start wasn't searched for in DFT.", "clusters": "A value “on a cluster” is the slab's in HSE06-D3(BJ), plus the named method's less HSE06-D3(BJ)'s on H9BO3Si, which is cut from each structure around the reacting atoms, with H on its 4 cut bonds. A gas is its own cluster. Those runs are PySCF's, all-electron and scalar-relativistic (X2C), with density fitting and no counterpoise correction. The functionals are in x2c-TZVPPall with added diffuse functions, and the VV10 and rVV10 terms are evaluated on densities that were converged without them. CCSD(T) is on restricted Hartree–Fock orbitals in x2c-TZVPPall, with a frozen core, and without the empty natural orbitals that MP2 and HSE06 hardly fill. MP2 adds those orbitals and the step to x2c-QZVPPall with diffuse functions, without extrapolating. Whatever the cluster leaves out, such as most of a molecule's binding by dispersion, stays the hybrid's. As a test of the cut, the change from r²SCAN+rVV10 to HSE06-D3(BJ) in the barrier differs by 0.03 eV between cluster and slab, or 4% of that value. In six other cases, ωB97M-V's values on a cluster lay a mean 0.07 eV (6%) from its values on the whole slab in our DFT code, mostly binding more, and 0.19 eV (25%) for one adsorption.", "zero_point_terms": "They are harmonic, from the vibrations of 10 atoms at and around the reacting bonds, with all the others held. Each is for r²SCAN+rVV10's own states, and needn't suit a method whose value is between others. DFT's are from central differences of 0.03 Å, which soften the turning of an X–H, so that a free H₂'s or HF's reads up to about 200i cm⁻¹. "}, "known_errors": ["This sort of step missed our check against measurements. Against 4 measured apparent activation energies, of silanes with silica's OH and of water with Al–CH₃, with zero-point terms added, r²SCAN+rVV10 was off by 0.27 eV on average (31% of their mean size), and too low in 2. On the same structures the error was 0.26 eV (30%) in HSE06-D3(BJ), 0.28 eV (33%) in rev-vdW-DF2, 0.48 eV (56%) in RPBE. Of 5 differences over 0.3 eV between those cases, r²SCAN+rVV10 had the right sign in 3, and was off by 0.45 eV (55%) on average. One reference was measured in supercritical CO₂, and one is our slope through two measured rates. No barrier of a metal precursor, or on a nitride, was checked. As a rough test of energies, one molecule's ligand exchanges in r²SCAN+rVV10 released this share of a whole cycle's measured heat, which includes the film's condensation: 72% for Al₂O₃. These checks, and any counts of repeated searches, are from calculations in our DFT code, another code. On our DFT code's structures for 81 cases, VASP's barriers and energies differed from that code's by a mean 0.016 eV in r²SCAN+rVV10 (1.4% of their mean size), by 0.009 eV or less in HSE06-D3(BJ) and RPBE (under 1%), and by 0.031 eV in rev-vdW-DF2 (3%). In the 38 quickest of 64 cases that were repeated whole, r²SCAN+rVV10's values differed by a median 0.013 eV (1%). But three of those searches ended with another path or site, and had values up to fourfold, or 1.5 eV, apart.", "In 97 random steps of this kind, searched with one potential, a second search with twice the tries found a path more than 0.1 eV lower, or one with no barrier, in 16, where barriers averaged 0.9 eV. Three slower ones hadn't ended, and neither search can find a mechanism that wasn't among its routes.", "In our DFT code, a finer k-mesh moved barriers and reaction energies by under 0.01 eV on average (under 1%), and by 0.17 eV at most.", "Energies are electronic ones, extrapolated to no smearing, with no zero-point, thermal or entropy terms and no spin–orbit coupling. They hold for this slab and coverage, and the slab's size wasn't varied for this case."], "reacting_bonds": {"site_and_mechanism": "at the grafted B, with the molecule's proton passed on by an OH bonded to one Si", "bonds_to_form": ["B112–O115", "H116–O104", "H108–H114"], "bonds_to_break": ["O115–H116", "O104–H108", "B112–H114"]}, "outcome": "One saddle was found on the path.", "values": [{"quantity": "barrier", "definition": "The energy of the saddle less that of the adsorbed complex. The path itself starts 0.13 eV above the latter, and no barrier between those two was calculated.", "eV": {"r²SCAN+rVV10": 0.76, "CCSD(T) on a cluster": 1.03, "HSE06-D3(BJ)": 0.84, "rev-vdW-DF2": 0.71, "RPBE": 0.8, "ωB97M-V on a cluster": 1.02}, "agreement": "The slab's 3 methods with dispersion span 0.13 eV, or 17% of r²SCAN+rVV10's value.", "zero_point_term_to_add_eV": {"r²SCAN+rVV10": -0.15}}, {"quantity": "saddle's energy from the gas", "definition": "The energy of the saddle less that of the reactants apart. It's negative where the saddle lies below the gas's level.", "eV": {"r²SCAN+rVV10": -0.18, "CCSD(T) on a cluster": 0.21, "HSE06-D3(BJ)": -0.1, "rev-vdW-DF2": -0.15, "RPBE": 0.33, "ωB97M-V on a cluster": 0.14}, "agreement": "The slab's 3 methods with dispersion agree on the sign, and span 0.08 eV, or 44% of r²SCAN+rVV10's value. RPBE, without dispersion, has the opposite sign to r²SCAN+rVV10. CCSD(T) on a cluster has the opposite sign to r²SCAN+rVV10. ωB97M-V on a cluster has the opposite sign to r²SCAN+rVV10.", "zero_point_term_to_add_eV": {"r²SCAN+rVV10": 0.04}}, {"quantity": "reverse barrier", "definition": "The energy of the saddle less that of the path's end.", "eV": {"r²SCAN+rVV10": 1.27, "CCSD(T) on a cluster": 1.57, "HSE06-D3(BJ)": 1.28, "rev-vdW-DF2": 1.26, "RPBE": 1.48, "ωB97M-V on a cluster": 1.54}, "agreement": "The slab's 3 methods with dispersion span 0.02 eV, or 2% of r²SCAN+rVV10's value.", "zero_point_term_to_add_eV": {"r²SCAN+rVV10": 0.11}}, {"quantity": "adsorption energy", "definition": "The energy of the adsorbed complex less that of the reactants apart. It's negative where the gas binds, before it reacts. Only places near the reacting sites were searched.", "eV": {"r²SCAN+rVV10": -0.94, "CCSD(T) on a cluster": -0.83, "HSE06-D3(BJ)": -0.93, "rev-vdW-DF2": -0.86, "RPBE": -0.47, "ωB97M-V on a cluster": -0.88}, "agreement": "The slab's 3 methods with dispersion agree on the sign, and span 0.08 eV, or 9% of r²SCAN+rVV10's value. RPBE, without dispersion, has the same sign as r²SCAN+rVV10.", "zero_point_term_to_add_eV": {"r²SCAN+rVV10": 0.19}}, {"quantity": "reaction energy", "definition": "The energy of the products apart less that of the reactants apart. It's negative where the step releases energy. The surface after was relaxed from this path's end, and may not be in its lowest form.", "eV": {"r²SCAN+rVV10": -1.4, "CCSD(T) on a cluster": -1.31, "HSE06-D3(BJ)": -1.31, "rev-vdW-DF2": -1.36, "RPBE": -1.2, "ωB97M-V on a cluster": -1.33}, "agreement": "The slab's 3 methods with dispersion agree on the sign, and span 0.09 eV, or 6% of r²SCAN+rVV10's value. RPBE, without dispersion, has the same sign as r²SCAN+rVV10.", "zero_point_term_to_add_eV": {"r²SCAN+rVV10": -0.13}}, {"quantity": "reaction energy to the lowest product found", "definition": "The same equation's energy, to the lowest product of a separate search over sites and conformers, which a learned potential proposed and DFT relaxed. No path to that product was calculated. This case's series take this value. Its route or site, before it relaxed: at the grafted B, with the molecule's hydrogen going straight to the H. In it B112 is bonded to H114, O98 and O115; O115 is bonded to H117 and B112.", "eV": {"r²SCAN+rVV10": -1.58, "HSE06-D3(BJ)": -1.46, "rev-vdW-DF2": -1.54, "RPBE": -1.28}, "agreement": "The slab's 3 methods with dispersion agree on the sign, and span 0.12 eV, or 8% of r²SCAN+rVV10's value. RPBE, without dispersion, has the same sign as r²SCAN+rVV10."}, {"quantity": "reaction energy before anything leaves", "definition": "The energy of the path's end less that of the reactants apart.", "eV": {"r²SCAN+rVV10": -1.45, "CCSD(T) on a cluster": -1.36, "HSE06-D3(BJ)": -1.38, "rev-vdW-DF2": -1.41, "RPBE": -1.16, "ωB97M-V on a cluster": -1.4}, "agreement": "The slab's 3 methods with dispersion agree on the sign, and span 0.07 eV, or 5% of r²SCAN+rVV10's value. RPBE, without dispersion, has the same sign as r²SCAN+rVV10.", "zero_point_term_to_add_eV": {"r²SCAN+rVV10": -0.06}}, {"quantity": "desorption energy of what leaves", "definition": "The energy of the products apart less that of the path's end. It includes the surface's relaxation afterwards, and no barrier to it was searched for.", "eV": {"r²SCAN+rVV10": 0.06, "CCSD(T) on a cluster": 0.05, "HSE06-D3(BJ)": 0.07, "rev-vdW-DF2": 0.05, "RPBE": -0.04, "ωB97M-V on a cluster": 0.07}, "agreement": "The slab's 3 methods with dispersion agree on the sign, and span 0.02 eV. RPBE, without dispersion, has the opposite sign to r²SCAN+rVV10.", "zero_point_term_to_add_eV": {"r²SCAN+rVV10": -0.07}}], "rate_constants": {"about": "log₁₀ of rates in s⁻¹ over one saddle at one site, by harmonic transition-state theory. Each takes its method's energies, and r²SCAN+rVV10's quantum vibrations of the atoms that the zero-point terms cover, with those under 50 cm⁻¹ raised to that. The spread is that of the methods with dispersion. It isn't the whole error, since tunnelling, other paths, anharmonic motion and the other atoms' entropy are left out. None is given where a barrier is too low for the theory, or from a molecule that the method binds by under 3kT. They haven't been checked against measurements, and aren't rates of growth or etching.", "tables": [{"of": "From the gas over the saddle. It's for a free site and an ideal gas at 1 Torr, and holds while adsorbed molecules mostly desorb again. None is given where they would mostly fill the site.", "rates": [{"celsius": 100, "log10_per_second": {"r²SCAN+rVV10": 3.1, "CCSD(T) on a cluster": -2.1, "HSE06-D3(BJ)": 1.9, "rev-vdW-DF2": 2.7, "RPBE": -3.8, "ωB97M-V on a cluster": -1.2}, "spread_in_decades": 5.2}, {"celsius": 200, "log10_per_second": {"r²SCAN+rVV10": 2.4, "CCSD(T) on a cluster": -1.7, "HSE06-D3(BJ)": 1.5, "rev-vdW-DF2": 2.2, "RPBE": -3.0, "ωB97M-V on a cluster": -1.0}, "spread_in_decades": 4.1}, {"celsius": 300, "log10_per_second": {"r²SCAN+rVV10": 2.0, "CCSD(T) on a cluster": -1.4, "HSE06-D3(BJ)": 1.3, "rev-vdW-DF2": 1.8, "RPBE": -2.5, "ωB97M-V on a cluster": -0.8}, "spread_in_decades": 3.4}, {"celsius": 400, "log10_per_second": {"r²SCAN+rVV10": 1.7, "CCSD(T) on a cluster": -1.2, "HSE06-D3(BJ)": 1.1, "rev-vdW-DF2": 1.5, "RPBE": -2.1, "ωB97M-V on a cluster": -0.7}, "spread_in_decades": 2.9}]}, {"of": "From the adsorbed complex over the saddle. The molecule can desorb instead, so this doesn't rank gases by how readily they react.", "rates": [{"celsius": 100, "log10_per_second": {"r²SCAN+rVV10": 3.9, "CCSD(T) on a cluster": 0.2, "HSE06-D3(BJ)": 2.8, "rev-vdW-DF2": 4.6, "RPBE": 3.4, "ωB97M-V on a cluster": 0.4}, "spread_in_decades": 4.4}, {"celsius": 200, "log10_per_second": {"r²SCAN+rVV10": 5.6, "CCSD(T) on a cluster": 2.7, "HSE06-D3(BJ)": 4.8, "rev-vdW-DF2": 6.1, "RPBE": 5.2, "ωB97M-V on a cluster": 2.8}, "spread_in_decades": 3.4}, {"celsius": 300, "log10_per_second": {"r²SCAN+rVV10": 6.7, "CCSD(T) on a cluster": 4.3, "HSE06-D3(BJ)": 6.0, "rev-vdW-DF2": 7.2, "RPBE": 6.4, "ωB97M-V on a cluster": 4.4}, "spread_in_decades": 2.9}, {"celsius": 400, "log10_per_second": {"r²SCAN+rVV10": 7.5, "CCSD(T) on a cluster": 5.5, "HSE06-D3(BJ)": 6.9, "rev-vdW-DF2": 7.9, "RPBE": 7.2, "ωB97M-V on a cluster": 5.6}, "spread_in_decades": 2.4}]}]}, "notes": ["HSE06-D3(BJ)'s exact exchange is on VASP's coarser grid (PRECFOCK = Fast). "], "states": {"about": "All of these are r²SCAN+rVV10's, unless a key names another method. An atom's number is its place in the cell, and a bonded neighbour is any atom within about 1.3 times the sum of the covalent radii, which at a saddle can be a mere contact. Energies count from the surface before the step, with any arriving gas far away. An imaginary wavenumber is from DFT's curvature along a direction that the optimiser's model gave, so its size is roughly a lower limit. Stiff vibrations are the harmonic ones above 1300 cm⁻¹, of the atoms around the reacting bonds alone. A slab's gap and edges are those of the whole thin slab at its k-points, surface states and underside included, so they aren't the material's own. Where a molecule has no bound empty level, its LUMO is a state of its box. The dipole is the whole cell's, and is positive where its positive end is on top. Bader's charges are from VASP's smooth valence density, in basins that critic2 found, and in tests lay up to 0.23 e from those of our DFT code (about 6% of Si's, and 10% of H's). ", "in_order": [{"state": "the surface before the step", "is": "a minimum", "lengths_Å": {"H108–H114": 2.63, "O104–H108": 0.97, "B112–H114": 1.2}, "stiff_vibrations_per_cm": [1339, 2532, 2620, 3760], "bonded_neighbours_Å": {"O104": "H108 0.97, Si81 1.62", "H108": "O104 0.97", "B112": "H114 1.20, H113 1.20, O98 1.36", "H114": "B112 1.20"}, "bader_charges_e": {"O104": -1.48, "H108": 0.69, "B112": 2.02, "H114": -0.62}, "gap_eV": {"r²SCAN+rVV10": 6.13, "HSE06-D3(BJ)": 7.1}, "band_edges_from_the_vacuum_eV": {"r²SCAN+rVV10": {"highest_filled": -7.74, "lowest_empty": -1.61}, "HSE06-D3(BJ)": {"highest_filled": -8.51, "lowest_empty": -1.41}}, "dipole_e_Å": -0.14}, {"state": "the arriving gas", "is": "a molecule of H₂O", "lengths_Å": {"O115–H116": 0.96}, "stiff_vibrations_per_cm": [1629, 3778, 3882], "bonded_neighbours_Å": {"O115": "H116 0.96, H117 0.96", "H116": "O115 0.96"}, "bader_charges_e": {"O115": -1.25, "H116": 0.62}, "homo_lumo_gap_eV": {"r²SCAN+rVV10": 7.19, "HSE06-D3(BJ)": 7.95}}, {"state": "the adsorbed complex", "is": "a minimum off the path, the lowest that was found with the gas whole, which may lie at another site", "energy_eV": -0.94, "lengths_Å": {"O115–H116": 0.99, "O115–B112": 1.62, "H116–O104": 1.76}, "stiff_vibrations_per_cm": [1682, 2390, 2502, 3320, 3434, 3721], "bonded_neighbours_Å": {"O104": "H108 0.97, Si81 1.64", "B112": "H114 1.21, H113 1.22, O98 1.45, O115 1.62", "O115": "H117 0.98, H116 0.99, B112 1.62", "H116": "O115 0.99"}, "bader_charges_e": {"O104": -1.48, "B112": 2.07, "O115": -1.39, "H116": 0.7, "sum over the atoms from the gas": 0.01}, "gap_eV": {"r²SCAN+rVV10": 5.01, "HSE06-D3(BJ)": 5.87}, "dipole_e_Å": -0.12}, {"state": "the path's start", "is": "a minimum", "energy_eV": -0.82, "lengths_Å": {"B112–O115": 1.7, "H116–O104": 1.63, "H108–H114": 3.06, "O115–H116": 1.0, "O104–H108": 0.97, "B112–H114": 1.21}}, {"state": "the saddle", "is": "a saddle", "energy_eV": -0.18, "lengths_Å": {"B112–O115": 1.53, "H116–O104": 1.07, "H108–H114": 1.08, "O115–H116": 1.43, "O104–H108": 1.16, "B112–H114": 1.33}, "angles_deg": {"H116–O115–B112": 100, "H114–B112–O115": 107, "O115–H116–O104": 150, "H108–O104–H116": 85, "O104–H108–H114": 160, "B112–H114–H108": 112}, "imaginary_wavenumber_per_cm": 923, "stiff_vibrations_per_cm": [1316, 1529, 1588, 1978, 2285, 2506, 3809], "bonded_neighbours_Å": {"O104": "H116 1.07, H108 1.16, Si81 1.67", "H108": "O104 1.16", "B112": "H113 1.21, H114 1.33, O98 1.42, O115 1.53", "H114": "B112 1.33", "O115": "H117 0.96, B112 1.53", "H116": "O104 1.07"}, "bader_charges_e": {"O104": -1.41, "H108": 0.53, "B112": 2.12, "H114": -0.54, "O115": -1.4, "H116": 0.67}, "gap_eV": {"r²SCAN+rVV10": 5.57, "HSE06-D3(BJ)": 6.42}, "dipole_e_Å": 0.11}, {"state": "the path's end", "is": "a minimum", "energy_eV": -1.45, "lengths_Å": {"B112–O115": 1.38, "H116–O104": 0.96, "H108–H114": 0.75, "O115–H116": 2.15, "O104–H108": 3.01, "B112–H114": 2.84}, "stiff_vibrations_per_cm": [1439, 2615, 3753, 3820, 4320], "bonded_neighbours_Å": {"O104": "H116 0.96, Si81 1.62", "H108": "H114 0.75", "B112": "H113 1.19, O98 1.34, O115 1.38", "H114": "H108 0.75", "O115": "H117 0.96, B112 1.38", "H116": "O104 0.96"}, "bader_charges_e": {"O104": -1.48, "H108": 0.05, "B112": 2.2, "H114": -0.05, "O115": -1.45, "H116": 0.67}, "gap_eV": {"r²SCAN+rVV10": 6.62, "HSE06-D3(BJ)": 7.65}, "dipole_e_Å": 0.31}, {"state": "the surface after the step", "is": "a minimum", "lengths_Å": {"B112–O115": 1.38, "H116–O104": 0.96, "O115–H116": 2.23}, "stiff_vibrations_per_cm": [1424, 2621, 3780, 3821], "bonded_neighbours_Å": {"O104": "H116 0.96, Si81 1.62", "B112": "H113 1.19, O98 1.34, O115 1.38", "O115": "H117 0.96, B112 1.38", "H116": "O104 0.96"}, "bader_charges_e": {"O104": -1.45, "B112": 2.2, "O115": -1.45, "H116": 0.64}, "gap_eV": {"r²SCAN+rVV10": 6.64, "HSE06-D3(BJ)": 7.64}, "band_edges_from_the_vacuum_eV": {"r²SCAN+rVV10": {"highest_filled": -7.73, "lowest_empty": -1.09}, "HSE06-D3(BJ)": {"highest_filled": -8.66, "lowest_empty": -1.02}}, "dipole_e_Å": 0.33}, {"state": "the leaving gas", "is": "a molecule of H₂", "lengths_Å": {"H108–H114": 0.74}, "stiff_vibrations_per_cm": [4374], "bonded_neighbours_Å": {"H108": "H114 0.74", "H114": "H108 0.74"}, "bader_charges_e": {"H108": 0.03, "H114": -0.03}, "homo_lumo_gap_eV": {"r²SCAN+rVV10": 10.86, "HSE06-D3(BJ)": 11.46}}]}, "structures": {"about": "Positions in Å of the reacting groups and the atoms that hold them, with the vacuum along +z. The slab is periodic in its plane, so two bonded atoms may be printed a cell apart. The minima and saddles are r²SCAN+rVV10's.", "the path's start": "Si81 5.04 12.24 12.72; O98 1.22 11.40 13.77; O104 4.82 11.51 14.18; H108 4.87 10.54 14.18; B112 1.51 11.14 15.14; H113 0.65 11.46 15.92; H114 2.09 10.10 15.37; O115 2.68 12.33 15.46; H116 3.54 12.04 15.03; H117 2.83 12.38 16.41", "the saddle": "Si81 5.06 12.34 12.73; O98 1.34 11.31 13.80; O104 4.75 11.78 14.28; H108 4.00 10.91 14.42; B112 2.10 11.19 14.99; H113 1.56 10.71 15.96; H114 3.12 10.37 14.76; O115 2.70 12.55 15.31; H116 4.02 12.38 14.78; H117 2.71 12.69 16.26", "the path's end": "Si81 5.06 12.31 12.81; O98 1.40 11.30 13.75; O104 4.87 11.66 14.28; H108 3.44 9.28 15.45; B112 1.33 11.44 15.08; H113 0.59 10.81 15.78; H114 3.09 9.45 16.09; O115 2.16 12.40 15.61; H116 4.07 11.90 14.77; H117 2.10 12.47 16.57"}, "run_times": ["search for the lowest product with the learned potential PET-MAD and D3(BJ), 2 runs (116 to 117 atoms): 504 to 650 s each on 16 vCPUs (AMD EPYC).", "first guesses at the step's saddles with the learned potential PET-MAD and D3(BJ), 2 runs (116 to 117 atoms): 423 to 441 s each on 16 vCPUs (AMD EPYC).", "relaxations with a learned potential, and not DFT, 3 runs (114 to 117 atoms): 35 to 57 s each on one shared H100.", "checks of the proposed structures with the learned potential PET-MAD and D3(BJ), 3 runs (116 to 117 atoms): 44 to 335 s each on 8 vCPUs (AMD EPYC).", "search for the step's paths with the learned potential PET-MAD and D3(BJ) (117 atoms): 6,354 s on 16 vCPUs (AMD EPYC).", "searches for saddles and their ends with a learned potential, and not DFT, 3 runs (117 atoms): 32 to 328 s each on one shared H100.", "single points of a molecule or a capped cluster in HSE06-D3(BJ), ωB97M-V, r²SCAN+rVV10, in a triple-zeta basis, in PySCF, 7 runs (2 to 14 atoms): 4 to 54 s each on 8 vCPUs (AMD EPYC).", "CCSD(T) of a molecule or a capped cluster in a triple-zeta basis, with MP2 in a quadruple-zeta one, in PySCF, 7 runs (2 to 14 atoms): 3 to 68 s each on 8 vCPUs (AMD EPYC)."]}